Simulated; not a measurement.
{"formula": "Rb3Na3CdBr8", "space_group": "R-3m", "property": "refractive index and optical absorption", "method": {"name": "r²SCAN+rVV10 by independent particles, moved to HSE06's gap, without excitons, local fields, phonons or spin–orbit coupling", "program": "dft", "known_error": "In our tests on 54 crystals with direct gaps over 1.2 eV, it missed the refractive index measured below the gap by 3% on average, while Abbe numbers were about a quarter too high, and absorption near the edge was often only half the measured."}, "notes": ["The onsets rest on HSE06's gap, which is too narrow in such halides, and leave out excitons, which lower a real edge and so take back part of that error. In our tests on five, that gap lay from 1.5 eV under the measured edge of absorption to 0.3 above it.", "The remaining notes are on the crystal's structure and ground state.", "The gap of a halide in r²SCAN+rVV10 is typically 25 to 35% too narrow, by our tests."], "caution": "Some of these results are doubtful; see the notes after them.", "values": {"refractive_index_at_long_wavelengths": 1.68, "electronic_permittivity": 2.83, "refractive_index_at_589_nm": 1.71, "refractive_index_at_589_nm_by_polarisation": {"across c": 1.71, "along c": 1.72}, "birefringence_at_long_wavelengths": 0.005, "birefringence_at_589_nm": 0.006, "abbe_number": 33, "onset_of_direct_absorption_at_1_per_μm_eV": 4.67, "onset_above_band_gap_eV": 0.12, "onset_of_direct_absorption_at_10_per_μm_eV": 5.37, "direct_absorption_at_589_nm_per_μm": 0, "efficiency_of_an_ideal_solar_cell_0.5_μm_thick_by_direct_absorption_percent": 0.0}, "structure": {"cell": {"a": 8.608, "c": 23.338}, "sites": [["Rb", "9d", 0.5, 0, 0.5], ["Na", "9e", 0.5, 0, 0], ["Cd", "3a", 0, 0, 0], ["Br", "6c", 0, 0, 0.2635], ["Br", "18h", 0.1577, 0.8423, 0.0664]], "relaxed_in": "r²SCAN+rVV10", "starting_structure": "a calculated one from the Alexandria database"}, "ground_state": {"method": "r²SCAN+rVV10", "program": "dft", "energy_above_hull_meV_per_atom": 42, "magnetic_order": "none"}, "notes_on_the_results": {"notes": ["Every transition is moved up by 0.67 eV, which makes the least direct gap 4.58 eV, as in HSE06. The band gap in HSE06 is 4.55 eV, and without phonons nothing is absorbed between the two.", "The transition across r²SCAN+rVV10's least direct gap, at Γ, is forbidden or nearly so: its Kane energy 2|p|²/m is under 0.01 eV. The first transition at that point whose mean Kane energy is 1 eV or more lies 0.05 eV higher.", "Some polarisation reaches 1 per μm at 4.65 eV, and at 4.75 eV all of them do, a spread of 0.10 eV. By axis, it is first reached at 4.65 eV across c and 4.75 eV along c.", "Up to 12 eV, the mean ε₂, smoothed by 0.1 eV, has peaks of 1.0 at 5.7 eV, 2.4 at 7.1 eV, 4.2 at 8.3 eV and 4.7 at 10.8 eV.", "Spin–orbit coupling, which is left out, narrows the band gap by 0.06 eV, and may move the onsets by as much."]}, "run_times": {"this_property": ["HSE06 single point with band energies (15 atoms, 16 k-points, bands at 2 k-points): 22 s on 16 vCPUs (Intel Xeon).", "r²SCAN+rVV10 single point with independent-particle optics (15 atoms, 50 k-points, 151 bands, k·p interpolation between the k-points): 2.3 min on 4 vCPUs (Intel Xeon).", "r²SCAN+rVV10 single point with independent-particle optics (15 atoms, 50 k-points, 1 k-point for the optics, 41 empty bands): 76 s on 4 vCPUs (Intel Xeon).", "Together these used 20 vCPU-minutes."]}}